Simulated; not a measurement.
{"formula": "Mg7In2Al2", "space_group": "C2/m", "property": "Bader charges", "method": {"name": "r²SCAN, with Bader's analysis of the density", "program": "our DFT code", "known_error": "In our tests on over 100 crystals, our DFT code's and VASP's mean charges of an element differed by 0.01 e in the median, and by about 0.3 e at most, in perchlorates, where our DFT code's match a calculation with all the electrons."}, "notes": ["Sites are numbered by element in the order of the structure's list, and are given only where an element's atoms differ by 0.05 e or more.", "A Bader charge is not an oxidation state: in a salt it's usually smaller, and in an alloy it also counts how the atoms share the space.", "Our own script averages the atoms' charges, and gives any maximum of the density on a bond between two like atoms of a non-metal or metalloid to those atoms.", "Electrons between the atoms, as in an electride, count as an atom's unless the density has a maximum there."], "values": {"mean_charges_e": {"Mg": 1.21, "In": -2.52, "Al": -1.71}, "charges_of_unlike_sites_e": {"Mg1": 0.84, "Mg2": 1.24, "Mg3": 1.29}, "mean_basin_volumes_Å3": {"Mg": 10.7, "In": 47.4, "Al": 36.6}}, "structure": {"cell": {"a": 7.568, "b": 8.335, "c": 7.928, "beta": 103.86}, "sites": [["Mg", "2a", 0, 0, 0], ["Mg", "4i", 0.1419, 0, 0.4061], ["Mg", "8j", 0.2407, 0.3161, 0.2107], ["In", "4i", 0.3922, 0, 0.151], ["Al", "4h", 0, 0.3274, 0.5]], "relaxed_in": "r²SCAN", "starting_structure": "a calculated one from the Alexandria database"}, "ground_state": {"method": "r²SCAN", "program": "our DFT code", "energy_above_hull_meV_per_atom": 102, "magnetic_order": "none"}, "run_times": {"this_property": ["Our DFT code, r²SCAN single point with Bader charges (11 atoms, 400 k-points): 11 s on 16 vCPUs (AMD EPYC)."]}}